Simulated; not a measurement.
{"formula": "Ca2MnAlO5", "space_group": "Ima2", "property": "magnetic moments under pressure", "method": {"name": "r²SCAN+U (U = 1.7 eV on Mn), from cells of slightly less and more volume with the shape and atoms relaxed, at 0 K", "program": "dft", "known_error": "In our tests of r²SCAN on three strongly magnetic metals, the net moment's fall with pressure was within 12% of the measured one in two of them, but three times too small in YFe₂, and in 29 crystals whose d ln m/d ln V was 1 or more, another meta-GGA found no magnetic order in half, and typically differed by a factor of two in the rest."}, "notes": ["The remaining notes are on the crystal's structure and ground state.", "r²SCAN+U can choose the wrong magnetic order, or give one to a crystal that really has none."], "caution": "The crystal's structure or ground state is in some doubt; see the notes after the results.", "values": {"log_moment_slope_with_log_volume": 0.17, "hydrostatic_bulk_modulus_GPa": 141}, "structure": {"cell": {"a": 14.712, "b": 5.544, "c": 5.279}, "sites": [["Ca", "8c", 0.111, 0.0291, 0], ["Mn", "4a", 0, 0, 0.4901], ["Al", "4b", 0.25, 0.5733, 0.0306], ["O", "4b", 0.25, 0.6441, 0.3641], ["O", "8c", 0.0135, 0.7465, 0.2417], ["O", "8c", 0.148, 0.0709, 0.4602]], "relaxed_in": "r²SCAN+U (U = 1.7 eV on Mn)", "starting_structure": "a measured one from the Crystallography Open Database"}, "ground_state": {"method": "r²SCAN+U", "program": "dft", "energy_above_hull_meV_per_atom": 3, "magnetic_order": "ferromagnetic", "kind_of_order_is_decided_in_this_method": false}, "notes_on_the_results": {"notes": ["With 2% less and more volume (steps of 0.02 in ln V), and the shape and atoms relaxed, in the same magnetic order, the pressure changes by +2.94 and −2.68 GPa, which is a bulk modulus of 141 GPa. Each 1% of volume changes a by 0.38%, b by 0.28% and c by 0.33%.", "The integral of the spin density's size, which is 0.47 μB per atom, changes by −0.33% when squeezed and by +0.37% when stretched, so d ln m/d ln V is 0.17. The net moment doesn't change.", "The remaining notes are on the crystal's structure and ground state.", "The gap depends on the magnetic order: on the k-points of the final runs in r²SCAN+U, an order with opposed spins at +4.6 meV per Mn has a gap of about 1.3 eV, where the given order has none.", "The crystal comes out as a metal with its U, which suits insulators: a U favours moments, and an order of charges or orbitals that would open a gap can be missed."]}, "run_times": {"this_property": ["r²SCAN+U relaxation in a fixed cell, 6 runs (18 atoms, 400 k-points, spin-polarised): from 53 s (2 steps) to 93 s (5 steps) on 16 vCPUs (AMD EPYC), summing to 7.0 min."]}}